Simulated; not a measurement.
{"formula": "KMo3Te3", "space_group": "P6_3/m", "property": "plasma frequency and Fermi velocity", "method": {"name": "r²SCAN+rVV10", "program": "The DFT code and BoltzTraP2 26.3.1", "known_error": "In our tests on 28 metals, its plasma frequencies missed the measured ones by 13% in the median and were mostly too high, most of all in the magnets Fe and FeSn, at 1.7 and 2.6 times the measured."}, "caution": "Some of these results are doubtful; see the notes after them.", "structure": {"cell": {"a": 9.637, "c": 4.589}, "sites": [["K", "2c", "1/3", "2/3", 0.25], ["Mo", "6h", 0.031, 0.1711, 0.25], ["Te", "6h", 0.3659, 0.3009, 0.25]], "relaxed_in": "r²SCAN+rVV10", "starting_structure": "a calculated one from the Materials Project"}, "values": {"plasma_frequency_eV": null, "rms_fermi_velocity_1e5_m_per_s": null, "resistivity_times_mean_free_path_1e-16_ohm_m2": null}, "ground_state": {"method": "r²SCAN+rVV10", "program": "dft", "energy_above_hull_meV_per_atom": 0, "magnetic_order": "none"}, "notes_on_the_results": {"notes": ["The sums over the Fermi surface are at 300 K, without spin–orbit coupling. The plasma frequency is Drude's, unscreened. All electrons are taken to have one mean free path λ, which isn't calculated. Correlations that make electrons heavier are left out. The figures below failed a check, so they are only a guide, and aren't given as values.", "The plasma frequency is 0.15 eV in the ab plane and 2.14 along c, with a root mean square of 1.24. The root-mean-square velocity is 3.84 × 10⁵ m/s. On their own k-mesh, these sums have 0.11 states per eV and atom at the Fermi level.", "The resistivity times λ is 2000 × 10⁻¹⁶ Ω m² in the ab plane and 61.9 along c, with a harmonic mean of 175. A product of over 999 isn't given as a value, since it is only rough, and the k-mesh's noise can make it far too low.", "These figures aren't settled: between the two densest k-meshes that were used, the lowest, the middle and the highest plasma frequency differ by 0.00, 0.00 and 0.30 eV, and their root mean square by 14%.", "A plasma frequency under 0.2 eV may be mostly the k-mesh's noise.", "These figures fail our check of the slopes at some points, where the interpolated ones are about 23% too shallow.", "The remaining notes are on the crystal's structure and ground state.", "The ground state's bands, in r²SCAN+rVV10, touch or overlap only slightly, and that functional can close a real gap."]}, "run_times": {"this_property": ["r²SCAN+rVV10 single point with band energies, 22 runs (14 atoms, 112 k-points): from 9 s (bands at 30 k-points) to 2.0 min (bands at 1,307 k-points) on 16 vCPUs (AMD EPYC), summing to 25 min.", "BoltzTraP2, band interpolation and Boltzmann transport, 5 runs (14 atoms, 3 bands): from 3 s (30 irreducible k-points) to 14 s (1,281 irreducible k-points) on 4 vCPUs (AMD EPYC), summing to 28 s.", "BoltzTraP2, band interpolation and Boltzmann transport, 2 runs (14 atoms, 3 bands): 49 s (3,567 irreducible k-points) and 7.6 min (10,455 irreducible k-points) on 32 vCPUs (Intel Xeon).", "Together these used 11 vCPU-hours."]}}